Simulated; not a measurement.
{"formula": "SrIrO4", "space_group": "C2/c", "property": "a calculation that gave no result", "of": {"calculation": "a search for hops in a learned potential", "settings": {"ion": "Sr", "by": "interstitial"}}, "method": {"name": "a search for hops in a learned potential, for the crystal as relaxed in r²SCAN", "program": "UPET 0.3.1, and the DFT code"}, "notes": ["The remaining notes are on the crystal's structure and ground state.", "The magnetic orders were compared without spin–orbit coupling, which is strong on Ir, and can change which is lowest.", "r²SCAN can choose the wrong magnetic order, or give one to a crystal that really has none."], "caution": "The crystal's structure or ground state is in some doubt; see the notes after the results.", "structure": {"cell": {"a": 5.438, "b": 13.1, "c": 5.071, "beta": 91.57}, "sites": [["Sr", "4e", 0, 0.1659, 0.25], ["Ir", "4e", 0, 0.4326, 0.25], ["O", "8f", 0.1864, 0.4551, 0.5762], ["O", "8f", 0.2239, 0.3346, 0.1533]], "relaxed_in": "r²SCAN", "starting_structure": "a calculated one from the Alexandria database"}, "ground_state": {"method": "r²SCAN", "program": "dft", "energy_above_hull_meV_per_atom": 22, "magnetic_order": "antiferromagnetic"}, "notes_on_the_results": {"notes": ["No barrier is given for interstitial Sr, since the search in the learned potential failed to reach the saddle of a hop that may decide the barrier. So DFT had no sound path to calculate. The search ran in the learned potential PET-OMat, in a supercell of 72 atoms that repeats every 10.5 Å, with the crystal's lattice held. The interstitial and its saddles were then relaxed again in a cell of 288 atoms (16.3 Å), whose energies are given. The potential has no notion of charge. In PET-OMat the perfect supercell is slightly unstable: relaxed from small random shifts, its atoms end up to 0.54 Å from their sites, and its energy falls by 4.8 meV per atom, or 0.34 eV in all. The hops are those of the distorted supercell, with one of each kind standing for the rest. The interstitial can rest in several forms. Form A is at (0.00, 0.06, 0.75), with 6 O at 2.38 to 2.49 Å, 2 Ir at 3.01 Å and 3 Sr at 3.37 to 3.66 Å. Form B, which is 0.04 eV lower, is at (0.00, 0.74, 0.25), with 6 O at 2.35 to 2.60 Å, 2 more O at 3.31 Å, 5 Ir at 3.37 to 3.72 Å and 4 Sr at 3.28 to 3.63 Å. Energies are counted from the interstitial's lowest form. The interstitial's lowest hops are one from form B to form B, of 3.76 Å, with its saddle at 0.81 eV; one from form B to form B, of 3.67 Å, at 1.00 eV; one from form B to form B, in which 2 atoms move together, by 2.83 and 2.82 Å, at 1.00 eV; one from form B to form B, in which 2 atoms move together, by 2.89 and 2.88 Å, at 1.41 eV in the smaller cell. A saddle that is given only for the smaller cell couldn't be followed into the larger. Of 18 candidate hops, 4 were followed to a saddle. As the potential relaxes them, without DFT, the hops that it followed to a saddle cross the crystal along [1 0 −1] at 0.81 eV, which is at best an upper limit. That figure doesn't count as a value. Halfway along, and roughly relaxed by the potential in the smaller cell, one hop whose saddle wasn't reached lies at 0.35 eV. The search broke down there, so that is no result. Every barrier, place, length and energy here, but the perfect crystal's, comes from structures that the learned potential relaxed and DFT didn't. Fixed settings of the search for hops, unless a run says otherwise: BFGS relaxes the defect's forms to 0.015 eV/Å or for 150 steps, whichever comes first. Each hop is first relaxed halfway along, in up to 5 of the roomiest ways past the atoms in between. Only hops that may bear on a barrier, and a few more, get a band, by one of those ways. Another way gets one only if its middle lies below that band's top, so a lower way can be missed. A band starts with 5 to 9 images between its ends, and has springs of 1 eV/Å² and the improved tangent. FIRE moves it to 0.3 eV/Å or for 25 steps, and then, with its top image climbing and looser limits for the others, to 0.04 eV/Å or for 80 steps. A band that passes a resting place is split there. A top image that hasn't settled is then moved on its own, by BFGS. A hop is given up if its ends relax to other places, if over 0.12 eV/Å is left on its top image, or if an atom jumps over 2.2 Å between images. In a larger cell BFGS relaxes each form and saddle to 0.01 eV/Å or for 110 steps, with a saddle kept from moving along its unstable mode, or along its band if none is found. It counts as lost there if its fastest atom's distance to one of its 4 nearest neighbours changes by over 0.3 Å. Any band still running 120 minutes into the search is stopped, and so is any relaxation at 180 minutes. Fixed settings of the denser bands in PET-OMat: up to 12 hops that still have no saddle, and may decide the easiest path or the barrier that was asked for, get such bands from two starts, and keep the lower. Those have 7 to 35 images between their ends, whatever number the run has set, and springs of 5 eV/Å². FIRE moves them whole for up to 250 steps, and only then do their top images climb, by BFGS. They are given up 220 minutes into the search, and in this potential the search's other two limits on time are 180 minutes longer than usual. Within one search, any second potential only recalculates the energies, with no atom moved, and its figures aren't given here.", "The remaining notes are on the crystal's structure and ground state.", "Another structure of this formula, one built by analogy with a form of SrUO₄, in space group Pbcm, lies 9 meV per atom below the crystal.", "Without a U, the gap in r²SCAN of a compound with moments on an open d shell can be several times too narrow."]}, "run_times": {"this_calculation": ["The learned potential PET-OMat, relaxations and nudged elastic bands for an interstitial's hops, then single points of the smaller cell in MACE-MPA-0 (73 atoms, at least 4 paths, minima and saddles relaxed again with 289 atoms): 90 min on 16 vCPUs (AMD EPYC)."]}}